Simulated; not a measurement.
{"formula": "KCuMgSe2", "space_group": "P2/c", "property": "electric field gradients and quadrupole couplings", "method": {"name": "r²SCAN+rVV10", "program": "dft", "known_error": "In our tests on 74 crystals, 83 quadrupole couplings of various elements lay typically 10% from the measured ones, and within 25% four times in five, though small ones can be far off."}, "notes": ["The gradients are for atoms at rest. Vzz is the tensor's principal value of largest size. A coupling is the size of eQVzz/h, for the isotope's tabulated quadrupole moment Q (Stone, IAEA, INDC(NDS)-0833, 2021).", "The remaining notes are on the crystal's structure and ground state.", "r²SCAN+rVV10 puts Cu's and Ag's filled d levels too high, so such a compound's gap is typically 0.6 to 1.1 eV too narrow, and can close."], "structure": {"cell": {"a": 7.58, "b": 5.686, "c": 6.321, "beta": 112.09}, "sites": [["K", "2e", 0, 0.2693, 0.25], ["Cu", "2b", 0.5, 0.5, 0], ["Mg", "2f", 0.5, 0.9998, 0.25], ["Se", "4g", 0.2697, 0.2239, 0.8959]], "relaxed_in": "r²SCAN+rVV10", "starting_structure": "a calculated one from the Alexandria database"}, "values": {"sites": {"K": {"Vzz_1e21_V_per_m2": 0.88, "asymmetry": 0.29, "isotope": "39K", "quadrupole_coupling_size_MHz": 1.29, "highest_NQR_line_MHz": 0.652}, "Cu": {"Vzz_1e21_V_per_m2": -9.9, "asymmetry": 0.39, "Vzz_axis": "towards a neighbouring Se", "isotope": "63Cu", "quadrupole_coupling_size_MHz": 52.6, "highest_NQR_line_MHz": 27.0}, "Mg": {"Vzz_1e21_V_per_m2": 0.83, "asymmetry": 0.08, "isotope": "25Mg", "quadrupole_coupling_size_MHz": 3.98, "highest_NQR_line_MHz": 1.19}, "Se": {"Vzz_1e21_V_per_m2": 6.29, "asymmetry": 0.74}}}, "ground_state": {"method": "r²SCAN+rVV10", "program": "dft", "energy_above_hull_meV_per_atom": 48, "magnetic_order": "none"}, "notes_on_the_results": {"notes": ["By Löwdin's projections, Cu's d orbitals hold 9.82 electrons, and dxy + dx²−y² − (dxz + dyz)/2 − dz² is +0.14, with z along the axis of Vzz. These counts move charge from anions to cations, so they compare only between sites with like neighbours, and to about 0.03 electron. A positive imbalance makes Vzz more positive, but uneven p orbitals, which aren't counted, often outweigh it.", "The remaining notes are on the crystal's structure and ground state.", "Another structure of this formula, one from our own calculations in space group I-4m2, lies 45 meV per atom below the crystal."]}, "run_times": {"this_property": ["r²SCAN+rVV10 single point with electric field gradients (10 atoms, 160 k-points): 8 s on 16 vCPUs (Intel Xeon).", "r²SCAN+rVV10 single point (10 atoms, 160 k-points): 16 s on 16 vCPUs (Intel Xeon).", "Together these used 6.4 vCPU-minutes."]}}